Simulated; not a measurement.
{"subject": "Segregation of Ru in place of Co to the Σ5 (310)[001] symmetric tilt boundary of CoSi2 (fluorite)", "series": ["Guests in place of Co at the Σ5 (310)[001] symmetric tilt boundary of CoSi2 (fluorite), in which the guest changes", "Ru in place of Co at the grain boundaries of CoSi2 (fluorite), in which the boundary changes"], "method": "Plane-wave PAW r²SCAN, at a cutoff of 510 eV, with no spin–orbit coupling, zero-point energy or entropy. The periodic cell has 174 sites and one guest for every 0.89 nm² of the boundary, 8.4 Å from its images. Its size is fixed, and its second boundary, whose atoms are held, is 12.4 Å away. The learned potential PET-MAD proposed forms at the boundary from 78 starts. r²SCAN relaxed 7 of those forms, mostly the likeliest to be lowest. The perfect crystal, in a cell of 96 sites, was searched likewise. Throughout, the perfect crystal included, the guest replaces one Co atom. It may prefer another sort of site, which isn't compared here. A guest beside a vacancy wasn't tried, and a large one may lie lower there. Relaxations ran to 0.015 eV/Å, looser than the program's default, on 4 k-points with a Gaussian smearing of 0.25 eV. Each energy is a single point on 26 k-points, at a smearing of 0.15 eV, with a search for lower electronic states, extrapolated to no smearing. In those the program solves a few k-points and interpolates to the rest, which isn't its default, and the search's trials take a coarser mesh. The other cells' meshes are about as dense. The other methods are such single points on r²SCAN's lowest structures, scaled to their own volume of CoSi2: PBEsol (390 eV, lengths × 0.9993) and RPBE (390 eV, lengths × 1.0144). Neighbours are an element's atoms up to 1.25 times as far as its nearest. A segregation energy is a form's energy less that of the guest's lowest form in the perfect crystal, so a negative one means that the boundary binds it. Whether the guest would dissolve or precipitate isn't tested.", "known_errors": "In our tests on 6 cases in conducting compounds, twice the area moved the lowest segregation energy by 0.03 eV on average (3% of the mean size, and at most 0.05 eV), and the change in the work of separation by 0.02 eV on average (2% of the mean size, and at most 0.03 eV). Harder searches on other potentials found a form over 0.05 eV lower, in the bulk or at the boundary, in 1 of 20 random cases, and on the faces in 1 of 20. The wider cells were of NiAl, RuAl and TiN, the searches were in those, ZrN and TaN, and neither had a silicide or an antisite. ", "lab_check": "Too few measurements could be compared to pass or fail our segregation energies in conducting compounds. Against the only one, a loosely measured free energy in NiAl, r²SCAN bound the guest too strongly, by 438% of the measured size.", "clean_boundary": {"method": "r²SCAN", "crystal": "fluorite", "sigma": 5, "disorientation_deg": 36.87, "energy_J_m2": 1.29, "excess_volume_A": 0.22, "work_of_separation_J_m2": 3.41, "roomiest_hole_radius_A": 2.49, "roomiest_hole_radius_in_the_bulk_A": 2.3, "repeat_in_coincidence_cells": 2, "found_by": "A search of 6,984 trials on interatomic potentials, ranked by the learned PET-MAD, varied the grains' slide, the boundary's number of atoms and its repeat, at the crystal's composition. r²SCAN relaxed the lowest candidates, and this is the lowest of those that ended soundly, or the simplest that ties with it. Another form lies within 3% of its energy."}, "in_the_perfect_crystal": [{"form": "in place of Co", "r²SCAN": {"site_without_the_guest": {"neighbours": "8 Si at a mean 2.30 Å", "Voronoi_volume_A3": 10.6}, "guest_to_neighbours_A": {"Si": [2.4, 2.4, 2.4, 2.4, 2.41, 2.41, 2.41, 2.41]}, "guest_Voronoi_volume_A3": 12.1, "largest_move_of_the_host_A": 0.11, "guest_Bader_charge_e": -1.62}}], "at_the_boundary": [{"form": "in place of Co, on the plane", "such_places_per_nm2": 1.12, "r²SCAN": {"site_without_the_guest": {"neighbours": "9 Si at a mean 2.47 Å", "Voronoi_volume_A3": 12.7}, "guest_to_neighbours_A": {"Si": [2.39, 2.43, 2.46, 2.52, 2.53, 2.58, 2.6, 2.6, 2.67]}, "guest_Voronoi_volume_A3": 13.7, "largest_move_of_the_host_A": 0.1, "guest_Bader_charge_e": -0.94, "segregation_energy_eV": -1.34}}, {"form": "in place of Co, 0.2 Å from the plane", "such_places_per_nm2": 1.12, "r²SCAN": {"site_without_the_guest": {"neighbours": "6 Si at a mean 2.44 Å and 4 Co at a mean 2.58 Å", "Voronoi_volume_A3": 12.4}, "guest_to_neighbours_A": {"Si": [2.36, 2.39, 2.42, 2.52, 2.53, 2.71], "Co": [2.58, 2.62, 2.64, 2.69]}, "guest_Voronoi_volume_A3": 13.2, "largest_move_of_the_host_A": 0.11, "guest_Bader_charge_e": -0.56, "segregation_energy_eV": -1.03}}, {"form": "in place of Co, on the plane", "such_places_per_nm2": 1.12, "r²SCAN": {"site_without_the_guest": {"neighbours": "9 Si at a mean 2.43 Å", "Voronoi_volume_A3": 12.0}, "guest_to_neighbours_A": {"Si": [2.33, 2.39, 2.43, 2.43, 2.48, 2.55, 2.6, 2.61, 2.65]}, "guest_Voronoi_volume_A3": 13.1, "largest_move_of_the_host_A": 0.15, "guest_Bader_charge_e": -1.18, "segregation_energy_eV": -0.91}}, {"form": "in place of Co, 1.1 Å from the plane", "such_places_per_nm2": 1.12, "r²SCAN": {"site_without_the_guest": {"neighbours": "7 Si at a mean 2.31 Å and 1 Co at a mean 2.64 Å", "Voronoi_volume_A3": 11.1}, "guest_to_neighbours_A": {"Si": [2.32, 2.37, 2.4, 2.43, 2.43, 2.45, 2.47], "Co": [2.66, 3.31]}, "guest_Voronoi_volume_A3": 12.5, "largest_move_of_the_host_A": 0.15, "guest_Bader_charge_e": -1.16, "segregation_energy_eV": -0.87}}, {"form": "in place of Co, 1.8 Å from the plane", "such_places_per_nm2": 1.12, "r²SCAN": {"site_without_the_guest": {"neighbours": "8 Si at a mean 2.37 Å", "Voronoi_volume_A3": 11.6}, "guest_to_neighbours_A": {"Si": [2.35, 2.41, 2.43, 2.44, 2.5, 2.51, 2.52, 2.61], "Co": [3.05, 3.75, 3.77]}, "guest_Voronoi_volume_A3": 12.9, "largest_move_of_the_host_A": 0.25, "guest_Bader_charge_e": -1.12, "segregation_energy_eV": -0.85}}, {"form": "off its site, 1.5 Å from the plane, with one Co site (the roomiest) left empty 2.2 Å away", "such_places_per_nm2": 1.12, "r²SCAN": {"site_without_the_guest": {"neighbours": "6 Si at a mean 2.31 Å and 3 Co at a mean 2.86 Å", "Voronoi_volume_A3": 12.8}, "guest_off_that_site_A": 2.23, "guest_to_neighbours_A": {"Si": [2.37, 2.41, 2.42, 2.49, 2.52, 2.61, 2.77, 2.9], "Co": [2.75, 2.76, 2.86, 3.01, 3.19]}, "guest_Voronoi_volume_A3": 13.0, "largest_move_of_the_host_A": 0.28, "guest_Bader_charge_e": -0.71, "segregation_energy_eV": -0.67}}, {"form": "in place of Co, 2.8 Å from the plane (the tightest site)", "such_places_per_nm2": 1.12, "r²SCAN": {"site_without_the_guest": {"neighbours": "8 Si at a mean 2.30 Å", "Voronoi_volume_A3": 10.5}, "guest_to_neighbours_A": {"Si": [2.39, 2.39, 2.39, 2.39, 2.4, 2.4, 2.41, 2.43]}, "guest_Voronoi_volume_A3": 12.0, "largest_move_of_the_host_A": 0.14, "guest_Bader_charge_e": -1.55, "segregation_energy_eV": -0.13}}], "lowest_form": {"segregation_energy_eV": {"r²SCAN": -1.34, "PBEsol": -1.27, "RPBE": -1.14}, "agreement": "The methods agree on the sign. In r²SCAN, PBEsol and RPBE the boundary binds the guest. They span 0.20 eV, or 15% of the largest."}, "cohesion": {"method": "The cell is parted at a weak cut, though not the weakest, by 13 Å of vacuum, with a dipole correction, and relaxed. The change in the work of separation is the guest's energy on the faces less that in its lowest form at the boundary (Rice and Wang's measure), so a positive one strengthens it and a negative one embrittles it. This is ideal brittle parting, with no plasticity, and it matters only as far as the guest gathers there. r²SCAN relaxed 4 of the potential's forms on the faces.", "lab_check": "Too few measurements could be compared to pass or fail our changes to cohesion in conducting compounds. r²SCAN had the right sign for 0 of 2 guests that mechanical tests find to strengthen NiAl's boundaries, or for 2 of 2 with the guest left where the cut finds it. No other compound was checked.", "doubts": ["Some of these results are doubtful; see the notes after them."], "with_the_guest_in_its_lowest_form_on_or_just_under_either_face": {"form": "2.3 Å beneath the outermost plane of a face that ends in Co and Si, with one Co site left empty 2.1 Å away", "r²SCAN": {"site_without_the_guest": {"neighbours": "4 Si at a mean 2.26 Å"}, "guest_off_that_site_A": 2.12, "guest_to_neighbours_A": {"Si": [2.34, 2.35, 2.37, 2.4, 2.63, 2.66, 2.73, 2.74], "Co": [2.66, 2.66, 2.68, 2.71, 3.0]}, "guest_Voronoi_volume_A3": 12.9, "largest_move_of_the_host_A": 0.58, "guest_Bader_charge_e": -0.82, "change_in_work_function_eV": 0.12}}, "with_the_guest_left_where_that_cut_finds_it": {"form": "in place of Co, 0.7 Å beneath the outermost plane of a face that ends in Si, though open to the vacuum", "r²SCAN": {"site_without_the_guest": {"neighbours": "6 Si at a mean 2.34 Å"}, "guest_to_neighbours_A": {"Si": [2.38, 2.39, 2.39, 2.42, 2.44, 2.55]}, "largest_move_of_the_host_A": 0.15, "guest_Bader_charge_e": -1.04, "change_in_work_function_eV": -0.06, "segregation_energy_eV": -1.21}, "change_in_work_of_separation_eV_per_guest": {"r²SCAN": 0.13, "PBEsol": 0.16, "RPBE": 0.12}}, "notes_on_the_results": {"doubts": ["In r²SCAN and RPBE, on the faces, the cell without the guest is magnetic, which may be an artefact.", "So its faces are metastable, and the value of a guest that disturbs them is unsure by up to about 0.6 eV."]}}, "structure": {"about": "The lowest form at the boundary, relaxed in r²SCAN, in Å, from the guest outwards. The boundary is normal to z.", "cell": [[10.631, 0.0, 0.0], [0.0, 8.405, 0.0], [0.0, 0.0, 24.816]], "atoms": "Ru 0.00 0.00 0.00; Si -0.98 2.18 0.02; Si 1.38 -1.48 -1.35; Si 1.32 0.51 2.02; Si -1.35 0.75 2.00; Si -1.22 -1.83 -1.25; Si 1.39 1.03 -1.92; Si -1.23 -1.97 1.16; Si -1.32 0.89 -2.05; Si 1.43 -1.94 1.15; Si 2.65 2.20 0.95; Co -2.60 -1.01 2.72; Co -2.59 -0.87 -2.79; Co 0.28 -3.33 -2.06; Co 0.05 1.45 3.66; Co -2.76 2.63 -1.29; Co 2.75 -0.61 -2.89; Co 2.64 2.88 -1.13; Co 0.04 1.73 -3.68; Co -2.79 2.71 1.22; Co 2.74 -1.11 2.81; Co 0.08 -3.60 1.97; Co 2.78 -3.01 -0.43; Si 0.92 4.03 -0.02; Co -1.34 -3.99 -0.19; Si 1.37 3.15 2.82; Si -3.92 0.74 1.97; Si -1.27 3.19 2.89; Si -4.02 -1.59 -1.24; Si -4.01 -1.73 1.17; Si 4.00 1.05 -1.83; Si -3.93 0.85 -2.07; Si 4.10 -1.44 -1.32; Si 4.10 0.52 1.96; Si -1.25 3.49 -2.78; Si -1.20 -2.49 -3.72; Si 4.05 -1.94 1.14; Si -1.28 -0.23 4.49; Si 1.45 -2.41 -3.77; Si -1.29 0.04 -4.52; Si 1.40 -0.24 4.50; Si -1.27 -2.72 3.66; Si 1.41 3.40 -3.00; Si 1.37 0.09 -4.58; Si 1.37 -2.76 3.65; Si -4.54 2.01 -0.03; Co -5.30 -0.09 0.06; Si -3.66 -3.85 -0.19; Co 0.07 -1.61 -5.39; Co 0.05 -1.90 5.34; Si 4.09 3.17 2.77; Si 4.49 3.84 -0.07; Si -3.98 3.16 3.02; Si -1.27 2.30 5.35; Si -3.91 -0.22 4.50; Si 1.40 2.30 5.33; Si -3.97 -2.48 -3.71; Si -3.90 -2.72 3.65; Si -3.92 0.04 -4.55; Si 4.03 -2.42 -3.75; Si 4.02 3.44 -2.92; Si 4.05 -0.25 4.51; Si -4.02 3.46 -2.95; Si -1.27 2.59 -5.38; Si 4.12 -2.78 3.61; Si 4.06 0.05 -4.63; Si 1.38 2.59 -5.42; Co -5.11 -3.64 1.83; Co 5.28 -3.31 -1.97; Co 2.75 3.97 4.43; Co -5.29 1.44 3.66; Co -2.59 4.02 4.56; Co -2.60 -4.13 -4.50; Co -5.31 1.69 -3.67; Co -2.59 0.61 6.20; Co 2.74 -4.12 -4.62; Co 2.73 0.61 6.17; Co -2.60 0.90 -6.22; Co 2.72 0.90 -6.25; Si -3.92 2.28 5.37; Si 4.05 2.29 5.35; Si -3.94 2.57 -5.36; Si -1.26 -3.31 -6.20; Si -1.27 -0.78 -7.05; Si 1.38 -3.29 -6.28; Si 1.39 -1.07 7.01; Si 4.05 2.58 -5.41; Si 1.39 -3.61 6.13; Si -1.25 -1.06 7.06; Si 1.40 -0.78 -7.07; Si -1.26 -3.56 6.21; Co 0.07 3.14 7.02; Co -5.23 -1.91 5.32; Co -5.25 -1.63 -5.41; Co 0.04 3.43 -7.11; Si -3.93 -3.33 -6.21; Si 1.40 1.46 7.82; Si -1.27 1.47 7.87; Si -3.92 -0.79 -7.08; Si -3.92 -1.07 7.06; Si 4.05 -3.29 -6.29; Si 4.07 -1.07 7.02; Si -3.92 -3.58 6.23; Si 4.07 -3.60 6.14; Si -1.28 1.73 -7.92; Si 4.05 -0.79 -7.10; Si 1.40 1.76 -7.91; Co -2.60 -2.50 -7.86; Co 2.71 -2.78 7.80; Co 0.10 0.08 -8.75; Co 0.12 -0.18 8.75; Co 2.69 -2.46 -7.98; Co -2.59 -2.75 7.93; Si -3.90 1.47 7.89; Si 4.08 1.42 7.84; Si -3.90 1.74 -7.93; Si 4.04 1.74 -7.93; Co -5.25 3.12 7.02; Co -5.24 3.40 -7.08; Si 1.43 3.93 8.67; Si -1.22 -1.64 -9.41; Si -1.21 4.00 8.71; Si -1.17 -1.94 9.49; Si -1.29 -4.16 -8.77; Si 1.43 -1.92 9.50; Si 1.33 -4.12 -8.81; Si 1.35 -1.65 -9.64; Co 2.73 2.12 9.55; Co -5.23 -0.21 8.76; Co -5.25 0.07 -8.79; Co -2.59 2.38 9.62; Si 4.00 3.91 8.66; Co 2.70 2.61 -9.61; Co -2.59 2.53 -9.70; Si -3.98 4.00 8.70; Si -1.25 0.67 10.34; Si 4.04 -1.91 9.44; Si -3.93 -1.68 -9.54; Si -3.92 -4.18 -8.75; Si 4.07 -4.14 -8.76; Si -1.27 0.79 -10.44; Si 4.09 -1.65 -9.60; Si 1.33 0.99 -10.45; Si -3.95 -1.99 9.65; Si 1.45 0.46 10.57; Co 0.17 -3.59 10.44; Co -0.07 -3.24 -10.58; Si -3.88 0.67 10.37; Si -3.86 0.80 -10.45; Si 4.15 1.01 -10.46; Si 4.08 0.47 10.56; Co -2.46 -1.08 11.13; Co -2.44 -1.14 -11.20; Si 1.35 2.94 11.09; Si -1.17 3.11 11.17; Co 2.80 -1.36 11.28; Si -1.18 3.26 -11.24; Si 2.79 -0.68 -11.46; Si 1.39 3.46 -11.27; Co 5.18 -3.61 10.37; Co -5.28 -3.32 -10.45; Si 4.13 2.93 11.10; Si -3.97 3.29 11.18; Si -0.66 -0.50 12.38; Si -3.97 3.45 -11.26; Si 4.02 3.43 -11.27; Co 0.11 1.60 -12.35; Si 0.97 -2.34 12.33; Si -1.53 -3.01 12.21; Co 2.70 -3.91 11.95; Si -4.25 -0.58 12.41; Co -3.86 -2.86 12.23; Si 4.52 -2.50 12.38; Co -5.18 1.54 -12.39"}, "run_times": ["relaxations with the learned potential PET-MAD, which propose the guest's sites, 3 runs (96 to 174 atoms): 43 to 526 s each on 16 vCPUs (AMD EPYC, Intel Xeon).", "r²SCAN relaxation, 13 runs (96 to 174 atoms): 67 to 628 s each on 8 vCPUs (AMD EPYC, Intel Xeon).", "r²SCAN single point, with a search for lower electronic states, in the DFT code, 2 runs (96 atoms): 477 to 829 s each on 8 vCPUs (AMD EPYC, Intel Xeon).", "PBEsol stresses of the perfect crystal, for its lattice, in the DFT code (3 atoms): 6 s on 16 vCPUs (AMD EPYC).", "PBEsol single point, with a search for lower electronic states, in the DFT code, 2 runs (96 atoms): 176 to 256 s each on 8 vCPUs (AMD EPYC, AMD EPYC 9755).", "RPBE stresses of the perfect crystal, for its lattice, in the DFT code (3 atoms): 6 s on 16 vCPUs (AMD EPYC).", "RPBE single point, with a search for lower electronic states, in the DFT code, 2 runs (96 atoms): 163 to 262 s each on 8 vCPUs (AMD EPYC, AMD EPYC 9755).", "r²SCAN single point, with a search for lower electronic states, in the DFT code, 2 runs (174 atoms): 43 to 143 s each on one H200.", "r²SCAN single point, with a search for lower electronic states, in the DFT code, 7 runs (174 atoms): 715 to 2,673 s each on 16 vCPUs (AMD EPYC, Intel Xeon).", "PBEsol single point, with a search for lower electronic states, in the DFT code (174 atoms): 277 s on 16 vCPUs (AMD EPYC).", "PBEsol single point, with a search for lower electronic states, in the DFT code, 4 runs (174 atoms): 22 to 47 s each on one H100.", "RPBE single point, with a search for lower electronic states, in the DFT code (174 atoms): 407 s on 16 vCPUs (AMD EPYC).", "RPBE single point, with a search for lower electronic states, in the DFT code, 4 runs (174 atoms): 25 to 54 s each on one H100.", "r²SCAN relaxation (174 atoms): 28 s on one H200.", "r²SCAN relaxation, 5 runs (174 atoms): 961 to 2,227 s each on 16 vCPUs (AMD EPYC, AMD EPYC 9755, Intel Xeon).", "r²SCAN relaxation, 2 runs (174 atoms): 24 to 46 s each on one H100.", "r²SCAN single point, with a search for lower electronic states, in the DFT code, 3 runs (174 atoms): 145 to 158 s each on one H100."]}